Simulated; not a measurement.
{"formula": "PbInIO6", "space_group": "P312", "property": "effective masses", "method": {"name": "r²SCAN without spin–orbit coupling or phonons, as the bare bands' conductivity masses, averaged over each edge's carriers at 300 K", "program": "The DFT code and BoltzTraP2 26.3.1", "known_error": "In our tests against HSE06 with spin–orbit coupling, r²SCAN's mean masses were 8% off for the electrons of 12 semiconductors and 13% off for the holes of nine, which were mostly too light."}, "notes": ["A carrier's mass is the harmonic mean over directions.", "The distance to the next band is the least at one k-point, among the states within 0.1 eV of the edge.", "Spin–orbit coupling on its heavy atoms can change the masses markedly.", "Coordinates of k are in the reciprocal axes of the conventional cell.", "The remaining notes are on the crystal's structure and ground state.", "The gap of an oxide of Zn, Cd, In or tetravalent Sn in r²SCAN is often half the real one.", "With spin–orbit coupling a gap in r²SCAN is usually too narrow, so it needn't be nearer the real one than the gap without."], "values": {"electron_mass_mₑ": 0.55, "electron_masses_by_direction_mₑ": {"in the ab plane": 0.55, "along c": 0.53}, "electron_density_of_states_mass_mₑ": 0.52, "effective_density_of_conduction_states_at_300_K_per_cm3": 9.5e+18, "conduction_bottom_at": "A", "distance_to_the_next_conduction_band_eV": 2.63, "hole_mass_mₑ": 0.75, "hole_masses_by_direction_mₑ": {"in the ab plane": 0.84, "along c": 0.62}, "hole_density_of_states_mass_mₑ": 1.1, "effective_density_of_valence_states_at_300_K_per_cm3": 3.1e+19, "valence_top_at": "near k = (0.66, −0.33, 0.15)", "distance_to_the_next_valence_band_eV": 0.91}, "structure": {"cell": {"a": 5.431, "c": 5.272}, "sites": [["Pb", "1a", 0, 0, 0], ["In", "1d", "1/3", "2/3", 0.5], ["I", "1f", "2/3", "1/3", 0.5], ["O", "6l", 0.3918, 0.0369, 0.7055]], "relaxed_in": "r²SCAN", "starting_structure": "a calculated one from the Alexandria database"}, "ground_state": {"method": "r²SCAN", "program": "dft", "energy_above_hull_meV_per_atom": 0, "magnetic_order": "none"}, "run_times": {"this_property": ["r²SCAN single point with band energies, 3 runs (9 atoms, 81 k-points): from 9 s (bands at 1 k-point) to 28 s (bands at 148 k-points) on 4 vCPUs (Intel Xeon), summing to 64 s.", "r²SCAN single point with band energies, 3 runs (9 atoms, 81 k-points): from 5 s (bands at 320 k-points) to 12 s (bands at 194 k-points) on 16 vCPUs, summing to 24 s.", "BoltzTraP2, band interpolation and Boltzmann transport (9 atoms, 2 bands, 371 irreducible k-points): 5 s on 4 vCPUs (AMD EPYC).", "Together these used 11 vCPU-minutes."]}}